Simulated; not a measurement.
{"formula": "Cs2PbNiCl6", "space_group": "Fm-3m", "property": "magnetic ground state among collinear orders", "method": {"name": "r²SCAN+U+rVV10 (U = 2.4 eV on Ni)", "program": "dft", "known_error": "On oxides and halides with a U in our tests, it told rightly whether a magnet has a net moment or is an antiferromagnet in 158 of 184, missed measured ordered moments by 0.3 μB on average, and gave an order to 10 of 11 that really have none. Its competing phases and elements may have used any of our builds. Put on one zero, their energies agreed within 0.13 meV per atom in nine of ten, but about one magnetic run in fifty ended in another state."}, "notes": ["The moments are spins alone, and a site's is that within a sphere whose radius is about 0.4 of its atom's shortest bond.", "The values with spin–orbit coupling rest on a further run, with no atom moved and the spins started along c. All the others leave it out.", "In our tests on five chlorides and bromides, the gap in r²SCAN with a U was up to 1.5 eV too narrow.", "With spin–orbit coupling a gap in r²SCAN+U+rVV10 is usually too narrow, so it needn't be nearer the real one than the gap without."], "caution": "Some of these results are doubtful; see the notes after them.", "values": {"magnetic_order": "antiferromagnetic", "kind_of_order_is_decided_in_this_method": true, "net_moment_μB_per_formula_unit": 0.0, "site_moments_μB": {"Ni": [1.67, -1.67]}, "with_spin_orbit": {"sizes_of_spin_moments_μB": {"Ni": 1.66}}, "without_it_on_the_same_k_points": {"sizes_of_spin_moments_μB": {"Ni": 1.66}}, "list_of_orders": [{"order": "the ground state's order (spins opposed in half of the Ni–Ni pairs at 7.41 Å)", "energy_meV_per_magnetic_atom": -14.9}, {"order": "spins opposed in 2/3 of the Ni–Ni pairs at 7.41 Å", "energy_meV_per_magnetic_atom": -2.6}, {"order": "parallel spins", "energy_meV_per_magnetic_atom": 0}, {"order": "no moments", "energy_meV_per_magnetic_atom": 1884}]}, "structure": {"cell": {"a": 10.477}, "sites": [["Cs", "8c", 0.25, 0.25, 0.25], ["Pb", "4a", 0, 0, 0], ["Ni", "4b", 0.5, 0.5, 0.5], ["Cl", "24e", 0.2693, 0, 0]], "relaxed_in": "r²SCAN+U+rVV10 (U = 2.4 eV on Ni)", "starting_structure": "a calculated one from the Alexandria database"}, "ground_state": {"method": "r²SCAN+U+rVV10", "program": "dft", "energy_above_hull_meV_per_atom": 21}, "notes_on_the_results": {"notes": ["By their coarse meshes of k-points, the list's energies can be several meV off.", "Spins are opposed in half of the Ni–Ni pairs at 7.41 Å and in all at 10.48 Å. The spins form alternating (111) layers, 6.0 Å apart. With its spins parallel, the net moment is 2.00 μB per formula unit, which counts the spin outside the spheres too.", "This is the lowest state found from four collinear starts. The list's distances and energies, per Ni, are from rougher runs with fewer k-points, on the structure relaxed from parallel spins. With the full k-points, and relaxed only where that promised a gain, this state lies 15.0 meV per Ni below parallel spins. Relaxing this order promised next to no gain, so its structure is the one to which the parallel start relaxed. In the list, the state at +1884 is a metal."]}}